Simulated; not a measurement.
{"material": "amorphous SiO₂/largely crystalline HfO₂ with an oxide layer of 50% Ce and 50% Sc", "family": "dipole layers between amorphous silica and largely crystalline hafnia", "design": {"dopant": "Sc", "codopant": "Ce", "share": 50}, "added_cations_1e14_per_cm2": {"Ce": 3.63, "Sc": 3.63}, "method": "Learned potentials made this structure. NEP89 quenched the two films, and PET-MAD relaxed them, and then, with every mass set to 25 u, melted the middle of the stack at 5000 K, held it at 3200 K for 4.5 ps, cooled it to 1400 K in 9 ps and then to 100 K, and relaxed it. r²SCAN at 500 eV (PAW, Γ point, dipole correction) then relaxed it for up to 12 steps, towards 0.12 eV/Å. Atoms tagged 0 stayed where the potentials put them, and those tagged 2 moved as one body. The undoped stacks' and crystalline oxides' values were calculated beforehand in the DFT code, with the same PAW files. A threshold shift is the vacuum step of a blank, which is the same stack with a layer of HfO₂, less this stack's.", "check_against_measurements": "This method missed its check: for six elements, differences between mean shifts were 0.32 V off, where 0.25 was allowed and predicting no change gives 0.44. That supports a large change's direction, and not its size. The other quantities are unchecked. No measured shift was compared for Ce. Measured with Sc alone, in other stacks: −0.05 V for a whole film of its oxide, with fixed charge taken out (Adachi et al., ECS Transactions 11(4), 157, 2007).", "limits": "There is no silicon channel, gate metal or fixed charge, and the layer was put at the interface by hand. The potentials have no explicit long-range electrostatics. PET-MAD's energies favour large dipoles more than r²SCAN's do, so it probably exaggerates differences between layers. The slab's free faces can set its gap. The melt's height is fixed by an assumed volume for each oxide, which the added thickness mostly repeats.", "note": "This is one small glass. Its step scatters from glass to glass by 0.6 to 1.2 V, depending on the layer, so only the mean of many is a prediction. A state's shares are as the DFT code divides it among the atoms, and another division would give other shares.", "zero_of_the_shifts": "The blank only adds HfO₂ to HfO₂, which should shift nothing, yet its vacuum step lies 0.26 ± 0.05 V from that of the stack with no layer, for an unknown cause. So the zero of these shifts is unsure by about that much, and those from the blank were mostly more negative than the measured ones.", "threshold_shift_of_all_cells_V": {"mean": -0.417, "standard_error": 0.062, "cells": 126, "mean_from_the_stack_with_no_layer": -0.152}, "r2SCAN": {"vacuum_step_hafnia_less_silica_eV": -0.994, "slab_gap_eV": 0.778, "highest_filled_state_shares": {"Si": 0.0, "O": 0.95, "Hf": 0.05, "Sc": 0.0, "Ce": 0.0}, "lowest_empty_state_shares": {"Si": 0.0, "O": 0.03, "Hf": 0.0, "Sc": 0.0, "Ce": 0.96}, "threshold_shift_V": -0.7, "largest_force_left_eV_per_angstrom": 0.217, "dopants": {"Ce": {"effective_coordination_number": 3.76, "oxygen_bond_angstrom": 2.157, "share_of_its_oxygens_on_Si": 0.44, "share_of_its_oxygens_on_Hf": 0.38}, "Sc": {"effective_coordination_number": 5.08, "oxygen_bond_angstrom": 2.099, "share_of_its_oxygens_on_Si": 0.56, "share_of_its_oxygens_on_Hf": 0.31}}, "Si_O_Si_bridges": 40, "oxygens_on_one_Si": 16, "O_O_bonds": 0}, "structure_from_the_learned_potentials": {"cell_angstrom": [10.5, 10.5, 29.0], "elements": "Si O O O O O Si O O O O O Si Si O Si O O O Si O O O Si O Si Si Si O O Si Si O Si Si Si O O O Si Si O Si O O Si O O O O O Si O Si O O O O Si O Si O Si O O O O O O O O O O O O O O O Hf Hf O O O O O Hf Hf Hf Hf O O O O O O O Hf O Hf Hf O Hf O Hf Hf O O O O O Hf O O O O O O Hf O O O Hf O O Hf Hf O Hf O O Hf O Hf Hf O Hf O O O O O O Hf Hf O Sc O Sc O Ce O Ce O O O Sc Ce O O O Sc O O Ce O O", "tags": "1101111100111111100001001000011101100010000010000010101010100010111001111112221212212121112122112122222122211121121221121211111222122122111222111111111111111111111111", "positions_angstrom": [[9.508, 1.543, 12.529], [3.705, 4.023, 11.842], [5.498, 1.942, 7.8], [4.455, 8.011, 14.594], [8.282, 2.0, 11.513], [3.764, 7.32, 10.057], [2.458, 6.654, 9.445], [2.452, 9.283, 16.288], [8.62, 5.064, 6.7], [3.021, 6.167, 8.006], [3.216, 1.515, 12.321], [7.243, 4.463, 11.108], [4.541, 8.691, 10.385], [7.022, 3.006, 11.787], [3.393, 6.474, 12.74], [8.435, 7.61, 13.276], [8.627, 9.217, 13.376], [2.45, 4.68, 5.797], [6.457, 4.384, 8.029], [3.416, 8.642, 6.261], [3.221, 0.674, 7.44], [8.29, 5.904, 9.264], [1.993, 8.897, 7.057], [6.089, 3.212, 6.978], [4.789, 8.618, 12.001], [8.752, 9.887, 7.322], [2.376, 6.126, 6.491], [6.188, 8.374, 7.812], [5.011, 3.895, 5.974], [3.552, 1.983, 9.9], [2.638, 5.252, 12.023], [4.088, 2.51, 11.399], [9.232, 0.253, 6.022], [8.379, 5.598, 10.881], [10.381, 4.3, 12.808], [0.744, 7.982, 7.584], [3.233, 3.182, 7.792], [9.786, 8.64, 7.494], [1.146, 7.599, 9.13], [7.53, 5.58, 7.816], [8.826, 3.444, 6.601], [0.48, 1.343, 7.64], [0.002, 1.269, 6.08], [3.533, 9.895, 5.23], [2.036, 5.548, 10.538], [3.462, 3.5, 6.193], [7.404, 2.807, 6.13], [4.726, 8.61, 7.194], [8.807, 0.345, 8.641], [3.287, 2.171, 5.286], [6.683, 3.265, 13.333], [3.953, 1.818, 8.341], [3.672, 0.061, 18.186], [2.821, 0.724, 5.834], [0.202, 10.263, 15.283], [9.991, 2.781, 5.673], [5.67, 2.333, 11.194], [9.069, 2.975, 8.143], [3.717, 8.039, 13.135], [6.768, 6.92, 7.394], [9.789, 1.638, 8.7], [0.836, 6.633, 6.653], [1.433, 0.061, 16.283], [7.237, 9.408, 7.148], [3.456, 9.864, 10.1], [0.184, 1.592, 10.048], [0.139, 2.717, 12.512], [3.229, 7.18, 5.58], [1.272, 0.677, 5.319], [9.784, 4.992, 11.437], [8.17, 6.962, 11.795], [5.899, 8.664, 9.423], [8.977, 6.961, 18.122], [8.93, 5.294, 20.106], [8.96, 3.518, 18.217], [10.041, 5.285, 23.72], [1.984, 5.291, 23.759], [7.552, 3.543, 21.951], [2.391, 1.85, 18.445], [0.836, 0.035, 23.34], [6.218, 8.744, 19.801], [10.078, 3.534, 21.763], [1.985, 8.784, 23.76], [5.034, 2.095, 15.582], [4.785, 5.297, 23.701], [10.26, 0.032, 19.671], [3.416, 8.789, 22.225], [10.344, 3.536, 19.669], [2.364, 5.311, 18.303], [3.676, 8.761, 20.052], [4.787, 1.796, 23.703], [0.963, 8.831, 19.775], [10.078, 7.037, 21.763], [4.826, 7.041, 21.743], [0.954, 1.719, 19.883], [6.177, 1.732, 19.793], [8.669, 5.292, 22.247], [0.942, 5.315, 19.854], [8.668, 1.792, 22.247], [0.836, 7.037, 23.342], [7.554, 7.044, 21.952], [6.077, 0.045, 23.335], [4.785, 8.794, 23.699], [2.427, 8.672, 18.334], [0.837, 3.536, 23.342], [2.298, 0.037, 21.942], [4.826, 3.54, 21.747], [2.522, 5.113, 16.258], [8.849, 0.037, 18.26], [3.669, 5.253, 19.989], [6.078, 3.544, 23.334], [8.802, 1.492, 13.973], [1.034, 0.116, 17.897], [7.225, 5.294, 23.764], [8.934, 1.789, 20.118], [2.3, 3.54, 21.945], [10.041, 8.793, 23.719], [7.709, 8.78, 18.31], [7.932, 5.337, 16.358], [1.987, 1.786, 23.759], [10.466, 0.189, 12.304], [6.078, 7.044, 23.332], [6.363, 7.08, 17.777], [6.305, 10.42, 17.881], [5.069, 7.042, 19.566], [7.691, 5.214, 18.408], [3.666, 1.848, 20.074], [3.417, 1.789, 22.228], [7.228, 1.796, 23.769], [7.55, 0.046, 21.953], [5.072, 3.532, 19.575], [7.225, 8.796, 23.765], [3.416, 5.292, 22.227], [5.094, 10.488, 19.629], [2.297, 7.04, 21.94], [8.668, 8.795, 22.246], [8.929, 8.738, 20.07], [6.338, 10.126, 14.949], [3.751, 3.447, 17.995], [4.825, 0.042, 21.746], [10.045, 1.786, 23.716], [10.076, 0.033, 21.76], [10.338, 7.034, 19.642], [7.688, 1.804, 18.376], [5.348, 4.945, 15.382], [9.062, 6.89, 15.892], [6.186, 5.331, 19.8], [5.807, 6.798, 15.606], [7.421, 7.0, 14.39], [4.742, 0.006, 15.954], [9.945, 7.267, 13.98], [3.659, 3.657, 15.529], [7.895, 1.668, 16.349], [1.244, 3.521, 18.148], [3.698, 7.071, 18.073], [0.331, 9.131, 13.623], [7.631, 3.44, 15.154], [2.291, 8.903, 13.015], [8.348, 8.686, 16.333], [1.172, 7.037, 18.0], [8.3, 10.449, 15.185], [6.478, 3.535, 18.042], [9.402, 4.436, 14.081], [1.836, 0.476, 11.006], [2.326, 1.442, 16.204], [1.417, 4.844, 13.013]]}, "structure_after_r2SCAN": {"cell_angstrom": [10.5, 10.5, 29.0], "elements": "Si O O O O O Si O O O O O Si Si O Si O O O Si O O O Si O Si Si Si O O Si Si O Si Si Si O O O Si Si O Si O O Si O O O O O Si O Si O O O O Si O Si O Si O O O O O O O O O O O O O O O Hf Hf O O O O O Hf Hf Hf Hf O O O O O O O Hf O Hf Hf O Hf O Hf Hf O O O O O Hf O O O O O O Hf O O O Hf O O Hf Hf O Hf O O Hf O Hf Hf O Hf O O O O O O Hf Hf O Sc O Sc O Ce O Ce O O O Sc Ce O O O Sc O O Ce O O", "tags": "1101111100111111100001001000011101100010000010000010101010100010111001111112221212212121112122112122222122211121121221121211111222122122111222111111111111111111111111", "positions_angstrom": [[9.419, 1.339, 12.454], [3.75, 3.959, 11.733], [5.498, 1.942, 7.8], [4.412, 7.799, 14.511], [8.302, 1.798, 11.315], [3.726, 7.302, 10.058], [2.435, 6.626, 9.435], [2.199, 8.709, 15.943], [8.62, 5.064, 6.7], [3.021, 6.167, 8.006], [3.204, 1.504, 12.331], [7.256, 4.223, 10.752], [4.55, 8.643, 10.384], [7.063, 2.837, 11.552], [3.332, 6.346, 12.653], [8.321, 7.348, 13.028], [8.543, 8.946, 13.114], [2.45, 4.68, 5.797], [6.457, 4.384, 8.029], [3.416, 8.642, 6.261], [3.221, 0.674, 7.44], [8.409, 5.829, 9.178], [1.993, 8.897, 7.057], [6.089, 3.212, 6.978], [4.797, 8.515, 11.99], [8.752, 9.887, 7.322], [2.376, 6.126, 6.491], [6.188, 8.374, 7.812], [5.011, 3.895, 5.974], [3.508, 1.928, 9.888], [2.606, 5.118, 11.939], [4.104, 2.428, 11.355], [9.232, 0.253, 6.022], [8.376, 5.396, 10.749], [10.329, 4.154, 12.894], [0.744, 7.982, 7.584], [3.233, 3.182, 7.792], [9.786, 8.64, 7.494], [1.135, 7.595, 9.136], [7.53, 5.58, 7.816], [8.826, 3.444, 6.601], [0.48, 1.343, 7.64], [0.002, 1.269, 6.08], [3.533, 9.895, 5.23], [1.992, 5.476, 10.474], [3.462, 3.5, 6.193], [7.404, 2.807, 6.13], [4.726, 8.61, 7.194], [8.807, 0.345, 8.641], [3.287, 2.171, 5.286], [6.848, 3.253, 13.076], [3.953, 1.818, 8.341], [3.534, -0.504, 17.815], [2.821, 0.724, 5.834], [0.044, 9.895, 14.98], [9.991, 2.781, 5.673], [5.662, 2.142, 11.114], [9.069, 2.975, 8.143], [3.685, 7.888, 13.055], [6.768, 6.92, 7.394], [9.789, 1.638, 8.7], [0.836, 6.633, 6.653], [1.315, -0.434, 15.958], [7.237, 9.408, 7.148], [3.473, 9.842, 10.135], [0.237, 1.593, 10.027], [0.002, 2.542, 12.628], [3.229, 7.18, 5.58], [1.272, 0.677, 5.319], [9.682, 4.789, 11.51], [8.035, 6.778, 11.538], [5.895, 8.637, 9.422], [8.856, 6.347, 17.74], [8.79, 4.737, 19.756], [8.792, 2.993, 17.839], [9.902, 4.714, 23.358], [1.845, 4.72, 23.397], [7.413, 2.972, 21.589], [2.253, 1.302, 18.112], [0.697, -0.535, 22.978], [6.096, 8.194, 19.474], [9.939, 2.964, 21.4], [1.846, 8.214, 23.397], [5.006, 1.7, 15.144], [4.646, 4.726, 23.339], [10.141, -0.518, 19.313], [3.277, 8.219, 21.863], [10.197, 2.982, 19.303], [2.211, 4.741, 17.958], [3.54, 8.201, 19.683], [4.648, 1.226, 23.341], [0.829, 8.288, 19.371], [9.939, 6.466, 21.401], [4.688, 6.471, 21.38], [0.819, 1.172, 19.558], [6.016, 1.164, 19.448], [8.53, 4.722, 21.885], [0.8, 4.748, 19.501], [8.529, 1.222, 21.885], [0.697, 6.467, 22.98], [7.415, 6.474, 21.59], [5.938, -0.526, 22.972], [4.647, 8.224, 23.337], [2.292, 8.086, 17.945], [0.698, 2.966, 22.98], [2.159, -0.534, 21.579], [4.687, 2.969, 21.384], [2.307, 4.563, 15.917], [8.708, -0.506, 17.914], [3.527, 4.674, 19.631], [5.939, 2.973, 22.972], [8.598, 1.17, 13.814], [0.886, -0.335, 17.546], [7.087, 4.724, 23.402], [8.805, 1.248, 19.765], [2.161, 2.969, 21.582], [9.902, 8.222, 23.357], [7.602, 8.206, 17.941], [7.545, 4.907, 16.027], [1.849, 1.216, 23.397], [10.418, 0.025, 12.15], [5.939, 6.474, 22.969], [6.211, 6.569, 17.487], [6.156, 9.828, 17.519], [4.924, 6.504, 19.229], [7.528, 4.685, 18.099], [3.524, 1.296, 19.713], [3.278, 1.219, 21.865], [7.09, 1.225, 23.407], [7.411, -0.524, 21.591], [4.906, 2.981, 19.216], [7.087, 8.225, 23.403], [3.277, 4.721, 21.865], [4.945, 9.9, 19.276], [2.158, 6.469, 21.578], [8.529, 8.225, 21.883], [8.807, 8.154, 19.689], [6.292, 9.744, 14.584], [3.604, 2.892, 17.618], [4.686, -0.528, 21.384], [9.907, 1.216, 23.353], [9.937, -0.538, 21.398], [10.2, 6.472, 19.276], [7.544, 1.255, 18.111], [5.092, 4.505, 15.058], [8.977, 6.189, 15.458], [6.036, 4.776, 19.462], [5.774, 6.271, 15.372], [7.335, 6.598, 14.065], [4.719, -0.436, 15.629], [9.861, 6.981, 13.622], [3.436, 3.147, 15.123], [7.674, 1.118, 16.107], [1.089, 2.951, 17.795], [3.561, 6.499, 17.72], [0.234, 8.805, 13.331], [7.256, 2.906, 15.061], [2.275, 8.772, 12.871], [8.266, 8.114, 15.992], [1.035, 6.459, 17.655], [8.243, 9.969, 14.98], [6.326, 2.984, 17.681], [9.493, 4.386, 14.253], [1.82, 0.432, 10.995], [2.269, 0.897, 15.832], [1.422, 4.6, 12.911]]}, "run_times": ["melt and quench of 2 cells with the learned potential PET-MAD, 64 runs (166 atoms): 2,159 to 4,455 s each on 4 vCPUs (AMD EPYC, Intel Xeon).", "r²SCAN relaxation, 127 runs (166 atoms): 387 to 5,953 s each on 16 vCPUs (AMD EPYC, Intel Xeon).", "HSE06 single point, 4 runs (166 atoms): 468 to 1,099 s each on 16 vCPUs (AMD EPYC, Intel Xeon)."]}